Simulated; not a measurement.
{"formula": "Mn2O3", "space_group": "Pbca", "property": "relaxed structure and formation energy", "method": {"name": "r²SCAN+U (U = 1.7 eV on Mn)", "program": "dft", "known_error": "On oxides and halides with a U in our tests, it missed measured formation enthalpies by 0.03 eV per atom and volumes by 1% on average. Its competing phases and elements may have used any of our builds. Put on one zero, their energies agreed within 0.13 meV per atom in nine of ten, but about one magnetic run in fifty ended in another state."}, "notes": ["A learned potential took the relaxation's first steps, and DFT finished it. No distortion of lower symmetry was looked for, except any that an order of spins or orbitals brings, so the crystal may be unstable against one.", "The hull is built from a list of measured and predicted phases of these elements, in the same method. Most of those were relaxed by a learned potential and then loosely by DFT, which in a few left the potential's cell as it was.", "The energies of the metals with a U, and of O₂, F₂ and Cl₂, each have a shift that is fitted to measured formation enthalpies.", "A label such as Mn1 counts that element's sites, in the structure's order.", "The formation energy is relative to Mn's fitted energy and O₂'s fitted energy.", "In our tests on oxides, the gap in r²SCAN with a U missed measured ones by 0.5 eV on average, and was about as often too wide as too narrow.", "r²SCAN+U can choose the wrong magnetic order, or give one to a crystal that really has none."], "caution": "Some of these results are doubtful; see the notes after them.", "structure": {"cell": {"a": 9.476, "b": 9.482, "c": 9.443}, "sites": [["Mn", "4a", 0, 0, 0], ["Mn", "4b", 0, 0, 0.5], ["Mn", "8c", 0.0091, 0.2472, 0.2157], ["Mn", "8c", 0.2133, 0.0012, 0.7546], ["Mn", "8c", 0.243, 0.7145, 0.0075], ["O", "8c", 0.0781, 0.6261, 0.1491], ["O", "8c", 0.0859, 0.1281, 0.8592], ["O", "8c", 0.1207, 0.646, 0.4204], ["O", "8c", 0.1373, 0.1482, 0.5911], ["O", "8c", 0.1424, 0.5823, 0.8782], ["O", "8c", 0.1533, 0.0866, 0.1367]], "relaxed_in": "r²SCAN+U (U = 1.7 eV on Mn)", "before_relaxation": {"source": "a measured one from the Crystallography Open Database", "space_group": "Pbca", "cell": {"a": 9.405, "b": 9.423, "c": 9.416}, "sites": [["Mn", "4a", 0, 0, 0], ["Mn", "4b", 0, 0, 0.5], ["Mn", "8c", 0.0059, 0.2475, 0.2152], ["Mn", "8c", 0.2147, 0.0013, 0.753], ["Mn", "8c", 0.2456, 0.7149, 0.0046], ["O", "8c", 0.0805, 0.6276, 0.1492], ["O", "8c", 0.0851, 0.1299, 0.8557], ["O", "8c", 0.1241, 0.6469, 0.4196], ["O", "8c", 0.1343, 0.1471, 0.5869], ["O", "8c", 0.1443, 0.5824, 0.8745], ["O", "8c", 0.1503, 0.0847, 0.133]]}}, "values": {"formation_energy_eV_per_atom": -2.018, "energy_above_hull_meV_per_atom": 0, "band_gap_eV": 0.11, "gap_is_direct": true, "least_direct_gap_eV": 0.11, "density_g_per_cm3": 4.94, "volume_Å3_per_atom": 10.61, "magnetic_order": "ferromagnetic", "kind_of_order_is_decided_in_this_method": true, "net_moment_μB_per_formula_unit": 8.0, "dimensions_of_bonding": 3, "is_polar": false, "nearest_neighbours_Å": {"Mn–O": 1.88}, "neighbours": {"Mn1 and Mn2": "6 O at 1.94 to 2.11 Å [MnO₆ octahedron, angles 83 to 97°]", "Mn3, Mn4 and Mn5": "6 O at 1.88 to 2.34 Å", "O1, O4 and O6": "4 Mn at 1.88 to 2.22 Å", "O2, O3 and O5": "4 Mn (3 at 1.94 to 2.02 and 1 at 2.27 to 2.34 Å)"}, "shortest_distances_of_other_pairs_Å": {"Mn–Mn": 3.07}, "lowest_mixture_of_other_formulas": [{"formula": "Mn5O8", "space_group": "C2/m", "share_of_atoms": 0.65, "formation_energy_eV_per_atom": -1.976, "structure_is_from": "the Materials Project"}, {"formula": "Mn3O4", "space_group": "I4_1/amd", "share_of_atoms": 0.35, "formation_energy_eV_per_atom": -2.061}], "energy_above_that_mixture_meV_per_atom": -12}, "measured": ["Measured at an unlisted temperature: a = 9.405 Å, b = 9.423 Å and c = 9.416 Å (Geller, Acta Crystallographica B, 1971; COD 9007520). The relaxed volume is 1.7% larger. In the measured cell, the relaxed fractional coordinates put every atom within 0.05 Å of its measured place.", "The measured enthalpy of formation is −1.993 eV per atom, at 298 K, from the emf of solid-state cells, taken here to be of the form with space group Pbca (Jacob et al., High Temperature Materials and Processes, 2011).", "The measured magnetic order is antiferromagnetic, in a noncollinear pattern (quoted by Ashwin Kishore et al., arXiv:1606.06603, 2016).", "The measured standard entropy is 22.74 J/(K·mol of atoms), at 298.15 K, by adiabatic calorimetry (Robie and Hemingway, Journal of Chemical Thermodynamics, 1985).", "A measured enthalpy of formation is usually for about 298 K, and from the elements in their standard states. It includes zero-point motion and the heat that the compound and its elements take up from 0 K, which a calculated formation energy leaves out.", "A real order can be non-collinear, or repeat over a longer distance than any of the few arrangements that are calculated.", "Measured on Mn2O3 (ζ, perovskite, P-1): band gap 0.45 eV (direct).", "Measured: density 4.89 g/cm³ (α, 298 K).", "Measured: formation enthalpy -958 kJ/mol (orthorhombic).", "Measured: formation enthalpy -958 kJ/mol, or -1.99 eV/atom (orthorhombic).", "Measured: volume 10.44 Å³/atom (diffraction).", "Measured: volume 10.43 Å³/atom (diffraction)."], "notes_on_the_results": {"notes": ["Through its 6 O, each Mn shares edges with 6 Mn, and corners with 6 Mn (Mn–O–Mn 118 to 134°).", "Another structure of this formula, in space group Ia-3, lies 7 meV per atom above the crystal.", "The relaxed crystal is itself among the listed phases, one from the Materials Project, and the Materials Project or the COD lists a sample in its space group.", "The gap depends on the magnetic order: on the k-points of the final runs in r²SCAN+U, an order with opposed spins at +9.7 meV per Mn has a gap about 0.4 eV wider than the given order's.", "Occupations of the d shells' natural orbitals, out of 1 for each spin, with U = 1.7 eV on Mn: Mn1, majority 0.99 × 3, 0.94, 0.53 and minority 0.22, 0.16, 0.07, 0.06, 0.05; Mn2, majority 0.99 × 3, 0.93, 0.53 and minority 0.22, 0.16, 0.07, 0.06, 0.05; Mn3, majority 0.99 × 3, 0.97, 0.53 and minority 0.23, 0.12, 0.07, 0.06 × 2; Mn4, majority 0.99 × 3, 0.97, 0.52 and minority 0.23, 0.13, 0.07 × 2, 0.06. Other sites are left out.", "The electrons with a U may settle in several states, and this is the lowest that a search found in this cell.", "The band gap is direct, at Γ. Both edges of the gap belong to the majority spin."]}, "run_times": {"relaxation_and_ground_state": ["The learned potential PET-OMat, first guess at the structure, which DFT may not use (80 atoms): 12 s on 4 vCPUs (Intel Xeon).", "r²SCAN+U single point, 48 runs (spin-polarised): from 33 s (80 atoms, 3×3×3 k-mesh, light settings) to 2.8 min (80 atoms, 54 k-points) on 16 vCPUs, summing to 49 min.", "r²SCAN+U search for the lowest filling of the orbitals, 2 runs (80 atoms, 4 k-points, spin-polarised, light settings): 3.3 to 27 min each on 4 vCPUs.", "r²SCAN+U relaxation, 6 runs (80 atoms, spin-polarised): from 1.7 min (54 k-points, 2 steps) to 14 min (54 k-points, 9 steps) on 16 vCPUs, summing to 26 min.", "r²SCAN+U single point with band energies, 2 runs (80 atoms, 54 k-points, spin-polarised): 2.5 min (bands at 35 k-points) and 2.6 min (bands at 4 k-points) on 16 vCPUs.", "Together these used 23 vCPU-hours."]}}